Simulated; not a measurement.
{"formula": "Ni6Pt5", "space_group": "P1", "property": "magnetic moments under pressure", "method": {"name": "r²SCAN, from cells of slightly less and more volume with the shape and atoms relaxed, at 0 K", "program": "dft", "known_error": "In our tests of r²SCAN on three strongly magnetic metals, the net moment's fall with pressure was within 12% of the measured one in two of them, but three times too small in YFe₂, and in 29 crystals whose d ln m/d ln V was 1 or more, another meta-GGA found no magnetic order in half, and typically differed by a factor of two in the rest."}, "notes": ["The values leave out spin–orbit coupling.", "The remaining notes are on the crystal's structure and ground state.", "r²SCAN can give a metal moments that are too large, or that the real one lacks, and can choose the wrong order."], "structure": {"cell": {"a": 4.531, "b": 5.943, "c": 5.954, "alpha": 107.84, "beta": 104.86, "gamma": 98.08}, "sites": [["Ni", "1a", 0, 0, 0], ["Ni", "1a", 0.0891, 0.8124, 0.3644], ["Ni", "1a", 0.1842, 0.6329, 0.7233], ["Ni", "1a", 0.2741, 0.4515, 0.0983], ["Ni", "1a", 0.3632, 0.2691, 0.4517], ["Ni", "1a", 0.6273, 0.7189, 0.5412], ["Pt", "1a", 0.4492, 0.0703, 0.8085], ["Pt", "1a", 0.5277, 0.8988, 0.1806], ["Pt", "1a", 0.7371, 0.552, 0.9091], ["Pt", "1a", 0.8248, 0.3742, 0.2829], ["Pt", "1a", 0.9204, 0.1826, 0.638]], "relaxed_in": "r²SCAN", "starting_structure": "a calculated one from the Alexandria database"}, "values": {"log_moment_slope_with_log_volume": 0.78, "hydrostatic_bulk_modulus_GPa": 214}, "ground_state": {"method": "r²SCAN", "program": "dft", "energy_above_hull_meV_per_atom": 31, "magnetic_order": "ferromagnetic"}, "notes_on_the_results": {"notes": ["With 2% less and more volume (steps of 0.02 in ln V), and the shape and atoms relaxed, in the same magnetic order, the pressure changes by +4.51 and −4.06 GPa, which is a bulk modulus of 214 GPa. Each 1% of volume changes a by 0.32%, b by 0.34% and c by 0.33%, and the angles too.", "The integral of the spin density's size, which is 0.75 μB per atom, changes by −1.62% when squeezed and by +1.51% when stretched, so d ln m/d ln V is 0.78. The net moment changes by −0.095 and +0.087 μB per formula unit."]}, "run_times": {"this_property": ["r²SCAN relaxation in a fixed cell, 9 runs (11 atoms, 693 k-points, spin-polarised): from 3.4 min (2 steps) to 6.7 min (4 steps) on 16 vCPUs (AMD EPYC), summing to 45 min."]}}